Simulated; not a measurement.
{"formula": "Na2SnF4", "space_group": "C2/c", "property": "Mössbauer parameters", "of": {"nucleus": "119Sn"}, "method": {"name": "r²SCAN", "program": "dft", "known_error": "In our tests its isomer shifts missed 27 measured ones by 0.12 mm/s on average, and its splittings were typically a quarter off, and too large for tin(II)."}, "notes": ["The parameters are for atoms at rest. Velocities are for the γ ray of 23.87 keV. The splitting has the sign of eQVzz, for the excited level's tabulated quadrupole moment Q of −132 mb (Stone, IAEA, INDC(NDS)-0833, 2021).", "The isomer shift is against CaSnO₃ or SnO₂, from the density at the nucleus by a straight line that is fitted to the measured shifts of 27 sites. How well it ranks similar crystals hasn't been tested.", "Spin–orbit coupling is left out, which can move the gradients at and beside Sn. In our tests it moved some heavy elements' by next to nothing, and Bi's in Bi₂Se₃ by over half.", "The remaining notes are on the crystal's structure and ground state.", "The gap of a halide in r²SCAN is typically 25 to 35% too narrow, by our tests."], "values": {"sites": {"Sn": {"isomer_shift_mm_per_s": 3.1, "quadrupole_splitting_mm_per_s": 2.21, "Vzz_1e21_V_per_m2": -26.2, "asymmetry": 0.32, "Vzz_axis": "along b"}}}, "structure": {"cell": {"a": 10.966, "b": 5.86, "c": 7.747, "beta": 121.09}, "sites": [["Na", "8f", 0.1747, 0.1178, 0.3061], ["Sn", "4e", 0, 0.5967, 0.25], ["F", "8f", 0.0332, 0.3113, 0.4345], ["F", "8f", 0.2253, 0.4975, 0.3649]], "relaxed_in": "r²SCAN", "starting_structure": "a calculated one from the Alexandria database"}, "ground_state": {"method": "r²SCAN", "program": "dft", "energy_above_hull_meV_per_atom": 63, "magnetic_order": "none"}, "notes_on_the_results": {"notes": ["By Löwdin's projections, Sn's valence shell holds 1.64 s and 1.26 p electrons, of which the p orbital along the axis of Vzz holds 0.61 electrons, and the two across it 0.33 each on average. These counts move charge from anions to cations, so they compare only between sites with like neighbours, and to about 0.03 electron. In our tests such counts followed large changes of a gradient, but not always those of about 10%. In a few test crystals an s electron was worth about +3.6 mm/s of shift, and a p electron −0.4."]}, "run_times": {"this_property": ["r²SCAN single point with electric field gradients (14 atoms, 192 k-points): 25 s on 4 vCPUs (Intel Xeon).", "r²SCAN single point (14 atoms, 192 k-points): 37 s on 4 vCPUs (Intel Xeon).", "Together these used 4.1 vCPU-minutes."]}}